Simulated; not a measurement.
{"formula": "CdSiP2", "space_group": "I-42d", "property": "the elastic constants, and the bulk, shear and Young's moduli", "method": {"name": "small strains, starting from the crystal as relaxed in RPBE", "program": "our DFT code", "run_in": "RPBE", "as_run": ["Our DFT code strained the relaxed crystal, in RPBE."], "in_general": "The cell is strained slightly along each independent direction, its atoms are relaxed, and the elastic constants are read from the stresses, in the ground state's own method and magnetic order. The moduli are Hill's means for a dense polycrystal at 0 K. They say how a perfect crystal gives at first, and nothing of when it yields or breaks. Our DFT code, VASP or ABINIT gives the forces and stresses, and our own scripts fit the constants to them. Outside our DFT code they also relax the atoms, and they correct VASP's stress for its cutoff."}, "notes": ["Our DFT code strained the relaxed crystal, in RPBE."], "values": {"bulk_modulus_in_GPa": 69, "shear_modulus_in_GPa": 38, "Young's_modulus_in_GPa": 97}, "structure": {"cell": {"a": 5.784, "c": 10.64}, "sites": [["Cd", "4a", 0, 0, 0], ["Si", "4b", 0, 0, 0.5], ["P", "8d", 0.2974, 0.25, 0.125]], "relaxed_in": "RPBE", "starting_structure": "a calculated one from the Open Quantum Materials Database"}, "notes_on_the_results": {"notes": ["Elastic constants in GPa (atoms relaxed under strains of about 1%, x along a and y in the plane of a and b): C₁₁ = 109, C₁₂ = 46.6, C₁₃ = 53.7, C₃₃ = 93.7, C₄₄ = 51.6, C₆₆ = 47.4.", "A polycrystal, by Hill's mean: bulk modulus 68.7 GPa, shear modulus 38.3 GPa, Young's modulus 96.8 GPa, Poisson's ratio 0.27."]}, "run_times": {"this_calculation": ["Our DFT code, RPBE relaxation in a fixed cell for the elastic constants, 4 runs (8 atoms, 5×5×5 k-mesh, 5 steps): 17 to 47 s each on 4 vCPUs, summing to 1.9 min."]}}